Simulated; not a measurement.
{"material": "Si₀.₉₆₈₇₅Sn₀.₀₃₁₂₅/Si₀.₇₅Ge₀.₂₅ on Si₀.₇₅Ge₀.₂₅(001)", "family": "junctions of silicon, germanium and tin", "design": {"substrate": "Si0.75Ge0.25", "face": "001", "first": "Si0.96875Sn0.03125", "second": "Si0.75Ge0.25"}, "junction": "Si₀.₉₆₈₇₅Sn₀.₀₃₁₂₅/Si₀.₇₅Ge₀.₂₅ on Si₀.₇₅Ge₀.₂₅(001)", "substrate": "Si0.75Ge0.25", "face": "001", "method": "VASP. Each layer is strained to the substrate's lattice and relaxed in r²SCAN+rVV10. Its band edges are HSE06's, plus the shift that spin–orbit coupling gives the valence edge in r²SCAN. A superlattice of the two, relaxed in r²SCAN, lines them up. An alloy's conduction edge is the centre of its lowest unfolded valley. Its valence edge comes from the centre of its cell's three top levels, split again by the standard three-band formula, with its parents' calculated splitting under this strain and the cell's own strength of spin–orbit coupling.", "check_against_measurements": {"summary": "Against 19 measured junctions on (001), the barrier for holes missed by 0.10 eV on average, which passed narrowly. Most were measured by only one laboratory each, 17 have pure silicon as one side, and only three differ in tin, by up to 10%. The four barriers for electrons all join silicon to alloys with at most 35% germanium, so those in germanium-rich or tin alloys are unchecked, as are junctions of germanium with its tin alloys, the (110) face and the gaps.", "properties": {"barrier for holes": {"bar": "met", "least_change_taken_as_resolved": "0.2 eV"}, "barrier for electrons": {"bar": "missed, with only four measured junctions against the six needed, though those were 0.05 eV off on average", "least_change_taken_as_resolved": "0.2 eV"}}}, "limits": "The atoms are at rest and the interfaces abrupt. Each layer is taken as coherent and uniform, whether or not it could be grown so. This method's gaps are mostly too small, by up to about 0.3 eV in cubic III–V compounds, 0.5 in cubic II–VI ones and 0.9 in ZnO, so it can close a narrow gap that is really open. Against the centre of the top levels in cells of 256 atoms, in r²SCAN without spin–orbit coupling, an alloy's valence edge was mostly within 0.04 eV, but up to 0.12 too low in alloys of very unlike anions, whose highest, partly localised level lay up to 0.18 above it. The small cell also mixes the valleys, so the conduction edge can lie 0.3 eV above the cell's lowest level, and is then uncertain by about 0.1.", "definition": "A barrier is the step in energy that a carrier meets in passing from the first layer into the second, as the mean of the superlattice's two interfaces. For electrons it is the second layer's conduction edge less the first's, and for holes the first layer's valence edge less the second's.", "barriers_eV": {"HSE06": {"electrons": 0.133, "holes": -0.072}, "HSE06 with spin–orbit coupling": {"electrons": 0.133, "holes": -0.095}}, "alignment_as_calculated": "of type II, with electrons in the first layer and holes in the second, whose edges lie 0.89 eV apart, though its smaller barrier is near enough to zero for the method's error to change the type", "first_layer": {"material": "Si0.96875Sn0.03125", "cell": "one special quasirandom structure of 32 atoms", "unstrained_a_by_Vegards_law_A": 5.466, "mean_strain_in_plane_percent": 0.37, "strain_along_growth_axis_percent": -0.32, "mean_tensile_stress_in_plane_GPa": 0.7, "mean_bond_lengths_A": {"Si–Si": 2.361, "Si–Sn": 2.521}, "band_gap_eV": {"HSE06": 0.998, "HSE06 with spin–orbit coupling": 0.982}, "HSE06_valleys_above_conduction_edge_eV": {"Δ": [0.08, 0.08, 0.0], "X": [0.19, 0.19, 0.11], "L": [1.03, 1.03, 1.03, 1.03], "Γ": [2.11]}, "splitting_of_top_two_valence_bands_from_its_parents_under_this_strain_eV": 0.035, "small_cells_own_highest_level_above_the_valence_edge_eV": -0.019, "structure_before_relaxing": {"cell_A": [[7.758, 0.0, 0.0], [0.0, 7.758, 0.0], [0.0, 0.0, 10.895]], "symbols": ["Si", "Si", "Si", "Si", "Si", "Si", "Si", "Si", "Si", "Si", "Si", "Si", "Si", "Si", "Si", "Si", "Si", "Si", "Si", "Si", "Si", "Si", "Si", "Si", "Si", "Si", "Si", "Si", "Si", "Sn", "Si", "Si"], "positions_A": [[0.0, 0.0, 0.681], [1.94, 0.0, 2.043], [1.94, 1.94, 3.405], [0.0, 1.94, 4.766], [0.0, 0.0, 6.128], [1.94, 0.0, 7.49], [1.94, 1.94, 8.852], [0.0, 1.94, 10.214], [0.0, 3.879, 0.681], [1.94, 3.879, 2.043], [1.94, 5.819, 3.405], [0.0, 5.819, 4.766], [0.0, 3.879, 6.128], [1.94, 3.879, 7.49], [1.94, 5.819, 8.852], [0.0, 5.819, 10.214], [3.879, 0.0, 0.681], [5.819, 0.0, 2.043], [5.819, 1.94, 3.405], [3.879, 1.94, 4.766], [3.879, 0.0, 6.128], [5.819, 0.0, 7.49], [5.819, 1.94, 8.852], [3.879, 1.94, 10.214], [3.879, 3.879, 0.681], [5.819, 3.879, 2.043], [5.819, 5.819, 3.405], [3.879, 5.819, 4.766], [3.879, 3.879, 6.128], [5.819, 3.879, 7.49], [5.819, 5.819, 8.852], [3.879, 5.819, 10.214]]}, "structure_after_relaxing": {"cell_A": [[7.758, 0.0, 0.0], [0.0, 7.758, 0.0], [0.0, 0.0, 10.897]], "symbols": ["Si", "Si", "Si", "Si", "Si", "Si", "Si", "Si", "Si", "Si", "Si", "Si", "Si", "Si", "Si", "Si", "Si", "Si", "Si", "Si", "Si", "Si", "Si", "Si", "Si", "Si", "Si", "Si", "Si", "Sn", "Si", "Si"], "positions_A": [[0.019, -0.0, 0.709], [1.94, -0.0, 2.043], [1.94, 1.92, 3.378], [0.019, 1.921, 4.74], [0.003, 0.0, 6.133], [1.94, 0.0, 7.492], [1.94, 1.937, 8.851], [0.019, 1.921, 10.244], [-0.0, 3.879, 0.682], [1.94, 3.879, 2.041], [1.94, 5.838, 3.378], [0.019, 5.838, 4.74], [0.115, 3.879, 6.03], [1.94, 3.879, 7.486], [1.94, 5.821, 8.851], [0.019, 5.838, 10.244], [3.86, -0.0, 0.709], [5.819, 0.0, 2.045], [5.819, 1.94, 3.405], [3.86, 1.921, 4.74], [3.877, 0.0, 6.133], [5.819, 0.0, 7.498], [5.819, 1.825, 8.953], [3.86, 1.921, 10.244], [3.88, 3.879, 0.682], [5.819, 3.879, 2.043], [5.819, 5.818, 3.405], [3.86, 5.838, 4.74], [3.765, 3.879, 6.03], [5.819, 3.879, 7.492], [5.819, 5.933, 8.953], [3.86, 5.838, 10.244]]}}, "second_layer": {"material": "Si0.75Ge0.25", "cell": "one special quasirandom structure of 32 atoms", "unstrained_a_by_Vegards_law_A": 5.486, "mean_strain_in_plane_percent": 0.0, "strain_along_growth_axis_percent": -0.18, "mean_tensile_stress_in_plane_GPa": 0.2, "mean_bond_lengths_A": {"Ge–Ge": 2.429, "Si–Ge": 2.39, "Si–Si": 2.358}, "band_gap_eV": {"HSE06": 1.059, "HSE06 with spin–orbit coupling": 1.02}, "HSE06_valleys_above_conduction_edge_eV": {"Δ": [0.03, 0.04, 0.0], "X": [0.12, 0.16, 0.09], "L": [0.78, 0.79, 0.78, 0.79], "Γ": [2.09]}, "splitting_of_top_two_valence_bands_from_its_parents_under_this_strain_eV": 0.0, "small_cells_own_highest_level_above_the_valence_edge_eV": 0.005, "structure_before_relaxing": {"cell_A": [[7.758, 0.0, 0.0], [0.0, 7.758, 0.0], [0.0, 0.0, 10.972]], "symbols": ["Si", "Si", "Si", "Ge", "Ge", "Si", "Si", "Si", "Si", "Si", "Si", "Si", "Ge", "Si", "Ge", "Si", "Si", "Si", "Si", "Si", "Ge", "Si", "Si", "Si", "Si", "Ge", "Ge", "Si", "Si", "Ge", "Si", "Si"], "positions_A": [[0.0, 0.0, 0.686], [1.94, 0.0, 2.057], [1.94, 1.94, 3.429], [0.0, 1.94, 4.8], [0.0, 0.0, 6.172], [1.94, 0.0, 7.543], [1.94, 1.94, 8.915], [0.0, 1.94, 10.286], [0.0, 3.879, 0.686], [1.94, 3.879, 2.057], [1.94, 5.819, 3.429], [0.0, 5.819, 4.8], [0.0, 3.879, 6.172], [1.94, 3.879, 7.543], [1.94, 5.819, 8.915], [0.0, 5.819, 10.286], [3.879, 0.0, 0.686], [5.819, 0.0, 2.057], [5.819, 1.94, 3.429], [3.879, 1.94, 4.8], [3.879, 0.0, 6.172], [5.819, 0.0, 7.543], [5.819, 1.94, 8.915], [3.879, 1.94, 10.286], [3.879, 3.879, 0.686], [5.819, 3.879, 2.057], [5.819, 5.819, 3.429], [3.879, 5.819, 4.8], [3.879, 3.879, 6.172], [5.819, 3.879, 7.543], [5.819, 5.819, 8.915], [3.879, 5.819, 10.286]]}, "structure_after_relaxing": {"cell_A": [[7.758, 0.0, 0.0], [0.0, 7.758, 0.0], [0.0, 0.0, 10.953]], "symbols": ["Si", "Si", "Si", "Ge", "Ge", "Si", "Si", "Si", "Si", "Si", "Si", "Si", "Ge", "Si", "Ge", "Si", "Si", "Si", "Si", "Si", "Ge", "Si", "Si", "Si", "Si", "Ge", "Ge", "Si", "Si", "Ge", "Si", "Si"], "positions_A": [[0.004, 0.008, 0.691], [1.947, -0.003, 2.044], [1.967, 1.939, 3.381], [0.002, 1.931, 4.744], [0.004, -0.018, 6.189], [1.944, 0.024, 7.559], [1.944, 1.939, 8.907], [0.011, 1.937, 10.267], [0.024, 3.873, 0.664], [1.943, 3.882, 2.037], [1.944, 5.82, 3.403], [0.031, 5.826, 4.774], [0.025, 3.896, 6.16], [1.967, 3.855, 7.538], [1.947, 5.819, 8.914], [-0.016, 5.822, 10.293], [3.875, 0.003, 0.685], [5.811, 0.023, 2.03], [5.79, 1.919, 3.407], [3.874, 1.955, 4.767], [3.875, 0.006, 6.167], [5.814, -0.003, 7.576], [5.816, 1.92, 8.933], [3.87, 1.933, 10.272], [3.856, 3.877, 0.659], [5.816, 3.854, 2.023], [5.815, 5.84, 3.431], [3.848, 5.802, 4.793], [3.855, 3.872, 6.14], [5.789, 3.883, 7.554], [5.812, 5.839, 8.94], [3.896, 5.826, 10.298]]}}, "superlattice_before_relaxing": {"cell_A": [[7.758, 0.0, 0.0], [0.0, 7.758, 0.0], [0.0, 0.0, 32.775]], "symbols": ["Si", "Si", "Si", "Si", "Si", "Si", "Si", "Si", "Si", "Si", "Si", "Si", "Si", "Si", "Si", "Si", "Si", "Si", "Si", "Si", "Si", "Si", "Si", "Si", "Si", "Si", "Si", "Si", "Si", "Sn", "Si", "Si", "Si", "Si", "Si", "Si", "Si", "Si", "Si", "Si", "Si", "Si", "Si", "Si", "Si", "Si", "Si", "Si", "Si", "Si", "Si", "Ge", "Ge", "Si", "Si", "Si", "Si", "Si", "Si", "Si", "Ge", "Si", "Ge", "Si", "Si", "Si", "Si", "Si", "Ge", "Si", "Si", "Si", "Si", "Ge", "Ge", "Si", "Si", "Ge", "Si", "Si", "Si", "Si", "Si", "Ge", "Si", "Si", "Si", "Si", "Si", "Si", "Si", "Si", "Si", "Ge", "Ge", "Si"], "positions_A": [[0.019, 0.0, 0.709], [1.94, 0.0, 2.043], [1.94, 1.92, 3.378], [0.019, 1.921, 4.74], [0.003, 0.0, 6.133], [1.94, 0.0, 7.492], [1.94, 1.937, 8.851], [0.019, 1.921, 10.244], [7.758, 3.879, 0.682], [1.94, 3.879, 2.041], [1.94, 5.838, 3.378], [0.019, 5.838, 4.74], [0.115, 3.879, 6.03], [1.94, 3.879, 7.486], [1.94, 5.821, 8.851], [0.019, 5.838, 10.244], [3.86, 0.0, 0.709], [5.819, 0.0, 2.045], [5.819, 1.94, 3.405], [3.86, 1.921, 4.74], [3.877, 0.0, 6.133], [5.819, 0.0, 7.498], [5.819, 1.825, 8.953], [3.86, 1.921, 10.244], [3.88, 3.879, 0.682], [5.819, 3.879, 2.043], [5.819, 5.818, 3.405], [3.86, 5.838, 4.74], [3.765, 3.879, 6.03], [5.819, 3.879, 7.492], [5.819, 5.933, 8.953], [3.86, 5.838, 10.244], [0.019, 0.0, 11.606], [1.94, 0.0, 12.94], [1.94, 1.92, 14.275], [0.019, 1.921, 15.637], [7.758, 3.879, 11.579], [1.94, 3.879, 12.938], [1.94, 5.838, 14.275], [0.019, 5.838, 15.637], [3.86, 0.0, 11.606], [5.819, 0.0, 12.943], [5.819, 1.94, 14.302], [3.86, 1.921, 15.637], [3.88, 3.879, 11.579], [5.819, 3.879, 12.94], [5.819, 5.818, 14.302], [3.86, 5.838, 15.637], [0.004, 0.008, 17.036], [1.947, 7.756, 18.389], [1.967, 1.939, 19.727], [0.002, 1.931, 21.09], [0.004, 7.74, 22.535], [1.944, 0.024, 23.905], [1.944, 1.939, 25.253], [0.011, 1.937, 26.613], [0.024, 3.873, 17.01], [1.943, 3.882, 18.383], [1.944, 5.82, 19.749], [0.031, 5.826, 21.12], [0.025, 3.896, 22.506], [1.967, 3.855, 23.883], [1.947, 5.819, 25.26], [7.742, 5.822, 26.639], [3.875, 0.003, 17.031], [5.811, 0.023, 18.376], [5.79, 1.919, 19.753], [3.874, 1.955, 21.113], [3.875, 0.006, 22.513], [5.814, 7.755, 23.922], [5.816, 1.92, 25.279], [3.87, 1.933, 26.618], [3.856, 3.877, 17.005], [5.816, 3.854, 18.368], [5.815, 5.84, 19.777], [3.848, 5.802, 21.139], [3.855, 3.872, 22.485], [5.789, 3.883, 23.9], [5.812, 5.839, 25.286], [3.896, 5.826, 26.644], [0.004, 0.008, 27.989], [1.947, 7.756, 29.342], [1.967, 1.939, 30.68], [0.002, 1.931, 32.043], [0.024, 3.873, 27.963], [1.943, 3.882, 29.335], [1.944, 5.82, 30.702], [0.031, 5.826, 32.073], [3.875, 0.003, 27.984], [5.811, 0.023, 29.329], [5.79, 1.919, 30.705], [3.874, 1.955, 32.065], [3.856, 3.877, 27.958], [5.816, 3.854, 29.321], [5.815, 5.84, 30.729], [3.848, 5.802, 32.092]]}, "superlattice_after_relaxing": {"cell_A": [[7.758, 0.0, 0.0], [0.0, 7.758, 0.0], [0.0, 0.0, 32.775]], "symbols": ["Si", "Si", "Si", "Si", "Si", "Si", "Si", "Si", "Si", "Si", "Si", "Si", "Si", "Si", "Si", "Si", "Si", "Si", "Si", "Si", "Si", "Si", "Si", "Si", "Si", "Si", "Si", "Si", "Si", "Sn", "Si", "Si", "Si", "Si", "Si", "Si", "Si", "Si", "Si", "Si", "Si", "Si", "Si", "Si", "Si", "Si", "Si", "Si", "Si", "Si", "Si", "Ge", "Ge", "Si", "Si", "Si", "Si", "Si", "Si", "Si", "Ge", "Si", "Ge", "Si", "Si", "Si", "Si", "Si", "Ge", "Si", "Si", "Si", "Si", "Ge", "Ge", "Si", "Si", "Ge", "Si", "Si", "Si", "Si", "Si", "Ge", "Si", "Si", "Si", "Si", "Si", "Si", "Si", "Si", "Si", "Ge", "Ge", "Si"], "positions_A": [[-0.001, -0.022, 0.685], [1.945, 0.0, 1.998], [1.94, 1.91, 3.362], [0.02, 1.916, 4.729], [0.002, -0.0, 6.128], [1.939, 0.001, 7.489], [1.939, 1.937, 8.85], [0.023, 1.917, 10.248], [7.762, 3.899, 0.699], [1.945, 3.878, 2.044], [1.946, 5.848, 3.362], [0.022, 5.842, 4.728], [0.116, 3.879, 6.02], [1.939, 3.878, 7.481], [1.94, 5.822, 8.849], [0.022, 5.841, 10.247], [3.881, 0.002, 0.662], [5.815, -0.005, 2.035], [5.819, 1.938, 3.394], [3.859, 1.916, 4.73], [3.877, 0.001, 6.132], [5.819, 0.0, 7.498], [5.819, 1.823, 8.958], [3.856, 1.918, 10.249], [3.877, 3.876, 0.675], [5.814, 3.883, 2.041], [5.813, 5.82, 3.403], [3.858, 5.841, 4.738], [3.763, 3.877, 6.024], [5.819, 3.879, 7.49], [5.819, 5.936, 8.957], [3.857, 5.841, 10.248], [0.029, 0.0, 11.62], [1.938, -0.001, 12.984], [1.938, 1.946, 14.301], [0.005, 1.94, 15.654], [7.759, 3.879, 11.576], [1.937, 3.881, 12.937], [1.935, 5.813, 14.306], [-0.0, 5.82, 15.66], [3.85, -0.0, 11.622], [5.82, 0.001, 12.942], [5.82, 1.942, 14.298], [3.874, 1.942, 15.647], [3.878, 3.88, 11.58], [5.821, 3.879, 12.935], [5.822, 5.817, 14.295], [3.879, 5.818, 15.643], [0.002, 0.004, 17.018], [1.95, 7.755, 18.367], [1.97, 1.937, 19.711], [0.001, 1.93, 21.075], [0.003, 7.741, 22.531], [1.945, 0.025, 23.905], [1.945, 1.939, 25.257], [0.012, 1.937, 26.618], [0.026, 3.877, 16.998], [1.944, 3.884, 18.371], [1.945, 5.822, 19.737], [0.032, 5.828, 21.111], [0.025, 3.896, 22.5], [1.969, 3.853, 23.882], [1.948, 5.819, 25.262], [7.743, 5.822, 26.646], [3.876, -0.002, 16.996], [5.807, 0.017, 18.355], [5.786, 1.918, 19.731], [3.875, 1.955, 21.102], [3.876, 0.007, 22.509], [5.814, 7.756, 23.924], [5.815, 1.919, 25.285], [3.868, 1.932, 26.627], [3.853, 3.883, 16.987], [5.814, 3.861, 18.352], [5.813, 5.842, 19.769], [3.846, 5.803, 21.133], [3.854, 3.871, 22.48], [5.788, 3.882, 23.901], [5.811, 5.84, 25.293], [3.895, 5.827, 26.655], [0.007, 0.008, 27.995], [1.941, 7.756, 29.362], [1.963, 1.942, 30.701], [0.002, 1.94, 32.085], [0.026, 3.872, 27.971], [1.943, 3.882, 29.35], [1.939, 5.816, 30.722], [0.025, 5.816, 32.105], [3.873, 0.005, 28.001], [5.818, 0.026, 29.338], [5.796, 1.918, 30.721], [3.877, 1.939, 32.082], [3.854, 3.876, 27.968], [5.816, 3.851, 29.33], [5.82, 5.84, 30.735], [3.855, 5.817, 32.101]]}, "run_times": ["r²SCAN+rVV10 relaxation of a strained layer in VASP, 2 runs (32 atoms): 845 to 1,095 s each on 16 vCPUs (Intel Xeon).", "r²SCAN and HSE06 levels of a strained layer in VASP, 2 runs (32 atoms): 364 to 1,542 s each on 16 vCPUs (AMD EPYC, Intel Xeon).", "r²SCAN levels of a strained layer, without and with spin–orbit coupling, in VASP, 2 runs (32 atoms): 215 to 342 s each on 16 vCPUs (Intel Xeon).", "r²SCAN relaxation of the superlattice in VASP (96 atoms): 411 s on 60 vCPUs (Intel Xeon)."]}